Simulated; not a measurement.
{"formula": "Ba2AuAs2", "space_group": "C2/m", "property": "relaxed structure and formation energy", "method": {"name": "r²SCAN+rVV10", "program": "dft"}, "notes": ["A learned potential took the relaxation's first steps, and DFT finished it. No distortion of lower symmetry was looked for, except any that an order of spins or orbitals brings, so the crystal may be unstable against one.", "The values with spin–orbit coupling rest on a further run, with no atom moved. All the others leave it out.", "The hull is built from a list of measured and predicted phases of these elements, in the same method. Most of those were relaxed by a learned potential and then loosely by DFT, which in a few left the potential's cell as it was.", "In our tests the cohesive energies of 22 transition metals missed by 0.4 eV per atom on average, and a compound carries its elements' errors in proportion.", "The states at the Fermi level are averaged over about 0.1 eV.", "A label such as Ba1 counts that element's sites, in the structure's order.", "The formation energy is relative to bcc Ba, fcc Au and grey As.", "Our list of phases has no other structure of this formula, so none was compared."], "values": {"formation_energy_eV_per_atom": -1.115, "energy_above_hull_meV_per_atom": 54, "cohesive_energy_eV_per_atom": 3.99, "band_gap_eV": 0.0, "states_at_fermi_level_per_eV_per_atom": 0.04, "unenhanced_sommerfeld_coefficient_mJ_per_K2_per_mol_of_atoms": 0.1, "density_g_per_cm3": 7.02, "volume_Å3_per_atom": 29.39, "magnetic_order": "none", "formation_energy_with_spin_orbit_eV_per_atom": -1.118, "band_gap_with_spin_orbit_eV": 0.0, "states_at_fermi_level_with_spin_orbit_per_eV_per_atom": 0.04, "dimensions_of_bonding": 3, "is_polar": false, "nearest_neighbours_Å": {"As–As": 2.52, "Au–As": 2.58, "Ba–As": 3.31}, "neighbours": {"Ba1": "6 As at 3.31 to 3.55 Å, 1 Ba at 3.44 Å and 2 Au at 3.45 Å [BaAs₆ trigonal prism]", "Ba2": "7 As at 3.35 to 3.57 Å and 4 Au (1 at 3.40, 2 at 3.46 and 1 at 3.56 Å)", "Au": "3 As (1 at 2.58 and 2 at 2.61 Å) [AuAs₃ trigonal plane]", "As1": "1 As at 2.52 Å, 2 Au at 2.61 Å and 6 Ba at 3.37 to 3.57 Å", "As2": "1 Au at 2.58 Å and 7 Ba at 3.31 to 3.55 Å"}, "lowest_mixture_of_other_formulas": [{"formula": "BaAuAs", "space_group": "P6_3/mmc", "share_of_atoms": 0.6, "formation_energy_eV_per_atom": -1.08, "structure_is_from": "the Materials Project"}, {"formula": "Ba5As4", "space_group": "Cmce", "share_of_atoms": 0.225, "formation_energy_eV_per_atom": -1.375, "structure_is_by_analogy": true}, {"formula": "Ba3As4", "space_group": "Fdd2", "share_of_atoms": 0.175, "formation_energy_eV_per_atom": -1.213, "structure_is_by_analogy": true}], "energy_above_that_mixture_meV_per_atom": 54}, "structure": {"cell": {"a": 11.94, "b": 4.526, "c": 11.589, "beta": 110.19}, "sites": [["Ba", "4i", 0.0819, 0, 0.4035], ["Ba", "4i", 0.3031, 0, 0.854], ["Au", "4i", 0.4258, 0, 0.1814], ["As", "4i", 0.0489, 0, 0.9196], ["As", "4i", 0.3409, 0, 0.3586]], "relaxed_in": "r²SCAN+rVV10", "before_relaxation": {"source": "a calculated one from the Alexandria database", "space_group": "C2/m", "cell": {"a": 12.163, "b": 4.589, "c": 11.762, "beta": 110.36}, "sites": [["Ba", "4i", 0.0838, 0, 0.4038], ["Ba", "4i", 0.3027, 0, 0.8543], ["Au", "4i", 0.4261, 0, 0.183], ["As", "4i", 0.0472, 0, 0.9186], ["As", "4i", 0.3416, 0, 0.3592]]}}, "notes_on_the_results": {"notes": ["Through its 6 As, Ba1 shares faces with 2 Ba, edges with 9 Ba and 2 Au, and corners with 10 Ba (Ba–As–Ba 136 to 164°) and 3 Au. Through its 7 As, Ba2 shares faces with 4 Ba, edges with 7 Ba and 4 Au, and corners with 10 Ba and 4 Au. Through its 3 As, Au shares edges with 6 Ba, and corners with 7 Ba and 2 Au (Au–As–Au 120°).", "No moments survive from a start with parallel spins.", "It has no gap, as the valence and conduction bands overlap, by at least 0.26 eV.", "With spin–orbit coupling it has no gap, as the valence and conduction bands overlap by at least 0.17 eV. Without it there is none, as they overlap by at least 0.26 eV. The two overlaps come from different k-points, so a change in them needn't all be the coupling's."], "on_the_method": {"known_error": "On compounds with a large volume per atom in our tests, it missed measured formation enthalpies by 0.06 eV per atom and volumes by 1.7% on average. Its competing phases and elements may have used any of our builds. Put on one zero, their energies agreed within 0.13 meV per atom in nine of ten, but about one magnetic run in fifty ended in another state."}}, "run_times": {"relaxation_and_ground_state": ["The learned potential PET-MAD, first guess at the structure, which DFT may not use (10 atoms): 18 s on 4 vCPUs (AMD EPYC).", "r²SCAN+rVV10 single point (10 atoms, 36 k-points, spin-polarised): 13 s on 4 vCPUs (AMD EPYC).", "r²SCAN+rVV10 single point, 3 runs (10 atoms): from 6 s (135 k-points, light settings) to 17 s (384 k-points) on 16 vCPUs (AMD EPYC), summing to 32 s.", "r²SCAN+rVV10 relaxation (10 atoms, 128 k-points, 6 steps): 18 s on 16 vCPUs (AMD EPYC).", "r²SCAN+rVV10 single point with band energies, 3 runs (10 atoms, 180 k-points): from 9 s (bands at 15 k-points) to 23 s (bands at 236 k-points) on 16 vCPUs (AMD EPYC), summing to 44 s.", "r²SCAN+rVV10 single point with density of states (10 atoms, 100 k-points, 800-point k-mesh for the density of states): 20 s on 16 vCPUs (AMD EPYC).", "r²SCAN+rVV10+SOC single point with density of states (10 atoms, 100 k-points, 800-point k-mesh for the density of states): 65 s on 16 vCPUs (AMD EPYC).", "r²SCAN+rVV10+SOC single point with band energies (10 atoms, 100 k-points, bands at 13 k-points): 19 s on 16 vCPUs (AMD EPYC).", "Together these used 55 vCPU-minutes."]}}